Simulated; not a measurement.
{"formula": "InSe", "space_group": "P-6m2", "property": "Seebeck coefficient against doping and temperature", "of": {"carriers": "electrons"}, "method": {"name": "Boltzmann equation at a constant relaxation time, on HSE06's bands with spin–orbit coupling, as our own script fitted them to its levels and r²SCAN's", "program": "The DFT code and BoltzTraP2 26.3.1", "known_error": "In our tests on 16 doped crystals with gaps under 1 eV in r²SCAN, it missed 66 measured coefficients by 20 μV/K in the median, and nine in ten by under 70. Our checks add no k-points between the lines that a note describes, so a value can occasionally be off by several times what they show, above all where many bands cross near an edge, as in a supercell."}, "notes": ["Each mass is that of one parabolic band with as many electrons and the same conductivity or Seebeck coefficient.", "The values without an axis are for grains of all orientations side by side.", "While one sign of carrier conducts, the coefficient depends on how the relaxation time changes with energy, and not on its length. The second set of values has scattering in proportion to the density of states, which in doped crystals missed measurements by more, nearly always falling short, and sometimes had the wrong sign.", "Doping only moves the Fermi level in the static crystal's bands, which is crude at 10²¹ per cm³. Phonon drag and polarons are left out, and whether the crystal can be so doped or so heated isn't calculated."], "caution": "Some of these results are doubtful; see the notes after them.", "structure": {"cell": {"a": 4.019, "c": 16.836}, "sites": [["In", "2g", 0, 0, 0.0827], ["In", "2h", "1/3", "2/3", 0.4173], ["Se", "2g", 0, 0, 0.342], ["Se", "2i", "2/3", "1/3", 0.158]], "relaxed_in": "r²SCAN+rVV10", "starting_structure": "a calculated one from the Materials Project"}, "values": {"net_doping_per_cm3": [1e+18, 1e+19, 1e+20, 1e+21], "seebeck_coefficient_microvolt_per_K": {"300 K": [-232, -81, -22, null], "600 K": [-322, -145, -49, null], "900 K": [-379, -194, -87, null]}, "seebeck_coefficient_with_scattering_by_density_of_states_microvolt_per_K": {"300 K": [-185, -48, -4, null], "600 K": [-267, -96, -6, null], "900 K": [-318, -135, -12, null]}, "seebeck_coefficient_by_axis_microvolt_per_K": {"a": {"300 K": [-233, -82, -23, null], "600 K": [-324, -147, -53, null], "900 K": [-383, -198, -96, null]}, "c": {"300 K": [-229, -79, -20, null], "600 K": [-318, -141, -42, null], "900 K": [-374, -188, -69, null]}}, "conductivity_over_relaxation_time_1e18_per_ohm_m_s": {"300 K": [0.21, 1.9, 13, null], "600 K": [0.2, 1.8, 13, null], "900 K": [0.18, 1.7, 12, null]}, "conductivity_over_relaxation_time_by_axis_1e18_per_ohm_m_s": {"a": {"300 K": [0.19, 1.8, 13, null], "600 K": [0.18, 1.7, 13, null], "900 K": [0.17, 1.6, 12, null]}, "c": {"300 K": [0.26, 2.3, 14, null], "600 K": [0.23, 2.1, 14, null], "900 K": [0.21, 2.0, 13, null]}}, "undoped_seebeck_coefficient_microvolt_per_K": {"600 K": -412, "900 K": -288}, "undoped_seebeck_coefficient_with_scattering_by_density_of_states_microvolt_per_K": {"600 K": -919, "900 K": -625}, "undoped_seebeck_coefficient_by_axis_microvolt_per_K": {"a": {"600 K": -824, "900 K": -560}, "c": {"600 K": -24, "900 K": -14}}, "undoped_conductivity_over_relaxation_time_1e18_per_ohm_m_s": {"600 K": 5.4e-05, "900 K": 0.0037}, "undoped_conductivity_over_relaxation_time_by_axis_1e18_per_ohm_m_s": {"a": {"600 K": 3.9e-05, "900 K": 0.0028}, "c": {"600 K": 8.4e-05, "900 K": 0.0055}}, "undoped_carriers_of_each_sign_per_cm3": {"600 K": 200000000000000.0, "900 K": 1.5e+16}, "fermi_level_above_the_conduction_band_bottom_eV": {"300 K": [0.0, 0.12, 0.48, null], "600 K": [-0.06, 0.1, 0.46, null], "900 K": [-0.14, 0.06, 0.43, null]}, "conductivity_mass_in_electron_masses": {"300 K": [0.13, 0.15, 0.21, null], "600 K": [0.14, 0.15, 0.22, null], "900 K": [0.16, 0.16, 0.23, null]}, "seebeck_mass_in_electron_masses": {"300 K": [0.13, 0.13, 0.16, null], "600 K": [0.13, 0.13, 0.18, null], "900 K": [0.14, 0.14, 0.22, null]}, "highest_power_factor_over_relaxation_time_1e10_W_per_m_K2_s": {"300 K": 1.4, "600 K": 3.9, "900 K": 12}, "doping_at_that_power_factor_per_cm3": {"300 K": 4e+18, "600 K": 1e+19, "900 K": 1e+20}, "seebeck_coefficient_at_that_power_factor_microvolt_per_K": {"300 K": -136, "600 K": -135, "900 K": -88}, "with_a_coefficient_of_at_least_100_microvolt_per_K": {"highest_power_factor_over_relaxation_time_1e10_W_per_m_K2_s": {"900 K": 7.5}, "doping_at_that_power_factor_per_cm3": {"900 K": 5e+19}, "seebeck_coefficient_at_that_power_factor_microvolt_per_K": {"900 K": -100}}, "gap_of_these_bands_eV": 1.13}, "ground_state": {"method": "r²SCAN+rVV10", "program": "dft", "energy_above_hull_meV_per_atom": 0, "magnetic_order": "none"}, "notes_on_the_results": {"notes": ["The bands are r²SCAN's, corrected by a fit to HSE06's own levels at 35 k-points. Near the edges the fit misses a point that is left out of it by about 3 meV, on average.", "The bands have a gap of 1.13 eV, against a gap of 0.81 eV in r²SCAN with spin–orbit coupling.", "The sums count the calculated bands' states within 1.2 eV of the band edges, with BoltzTraP2's limit on the Fermi function's argument (fd._FD_XMAX) set to 60. For the second set, our script finds the mean squared velocity at each energy in bins of 0.005 meV, on up to eight randomly shifted k-meshes.", "BoltzTraP2 interpolated the bands from 119 k-points that symmetry leaves distinct, and misses further points near the edges by about 1 meV. The crystal's lattice planes lie up to 16.8 Å apart, so each k-point near a band edge was put on a line of 12 across the zone, at right angles to those planes. As a check, the sums were repeated with lines of half as many, and with a Fourier series that is smoother from one line to the next, each time with other random shifts. That changes the given tables of Seebeck coefficients and conductivities by 3% or less, with a coefficient's size taken as at least 86 μV/K and at most 500.", "The undoped values hang on the gap, and the coefficient above all on the assumption that electrons and holes have the same relaxation time. At 600 and 900 K they hold only for a perfect crystal, since a real one's defects can outnumber so few carriers. At 300 K so few carriers cross the gap that they aren't given.", "A null Seebeck coefficient at one doping is where the Fermi level would lie over 0.5 eV beyond the gap, which wasn't calculated.", "The highest power factor is sought among the dopings of 10¹⁷ to 10²¹ per cm³ that give the coefficient the carriers' own sign, and leave the Fermi level within 0.5 eV of the gap. At 900 K it is still rising at one of those limits. At 900 K its coefficient is under 100 μV/K in size, so the carriers' own conduction of heat would leave a poor thermoelectric.", "The remaining notes are on the crystal's structure and ground state.", "At its size, the gap in r²SCAN+rVV10 is typically 20 to 40% too narrow, by our tests, and can be under half the real one."]}, "run_times": {"this_property": ["r²SCAN single point, 2 runs (8 atoms): 5 s (72 k-points) and 11 s (243 k-points) on 4 vCPUs (AMD EPYC).", "r²SCAN single point with band energies, 2 runs (8 atoms, 128 k-points): 10 s (bands at 3 k-points) and 23 s (bands at 78 k-points) on 4 vCPUs (AMD EPYC).", "r²SCAN+SOC single point with band energies, 4 runs (8 atoms, 98 k-points): from 15 s (bands at 15 k-points) to 27 s (bands at 73 k-points) on 16 vCPUs (AMD EPYC), summing to 86 s.", "r²SCAN+SOC single point with band energies, 2 runs (8 atoms, 98 k-points): 29 s (bands at 3 k-points) and 35 s (bands at 4 k-points) on 4 vCPUs (AMD EPYC).", "Gaussian-process model of a hybrid's correction to the bands, 3 runs: 1 s each on 4 vCPUs (AMD EPYC), summing to 3 s.", "HSE06+SOC single point with band energies, 2 runs (8 atoms, 16 k-points, light settings): 3.2 min (bands at 18 k-points) and 3.4 min (bands at 13 k-points) on 16 vCPUs (AMD EPYC).", "BoltzTraP2, band interpolation and Boltzmann transport, 3 runs (8 atoms, 14 bands): from 19 s (101 irreducible k-points) to 20 s (119 irreducible k-points) on 4 vCPUs (Intel Xeon), summing to 58 s.", "Together these used 2.3 vCPU-hours."]}}